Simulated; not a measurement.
{"formula": "SrVN2", "space_group": "P2_1/c", "property": "orbital make-up of the electronic states", "method": {"name": "r²SCAN, with Löwdin's projections of the states", "program": "our DFT code", "known_error": "In our tests on 61 crystals, our DFT code and VASP agreed within 0.05 eV on a centre and 1 point on a share nine times in ten, but another choice of orbitals often changes a share by 10 to 60% of itself, and typically moves a centre by 0.1 eV, or by 0.3 for an early metal's d and 0.7 for a metal's p."}, "notes": ["Our DFT code projects the states on free atoms' orbitals, made orthogonal by Löwdin's method, and our own script averages over energy, so counts and shares are approximate.", "A shell's centre is the mean energy of the middle 80% of its filled states, over all its element's atoms, and its marks are the means around their 10% and 90% points. Its count includes its share of the bonds, so a formally empty shell has one too.", "What a shell has below the lowest energy that is counted, as in the 2s bands of N, O and F, is left out, so its count can be short.", "Energies are from the valence-band top, and states are counted down to −12 eV. A shell may have gaps between its marks, so its centre is a mean and needn't be a level. Weight in a distant band can pull a mark far out, and the centre too.", "The shares of the highest filled and the lowest empty state are means over any states that are degenerate with them. Those within 0.3 eV can differ, since a flatter band nearby can outweigh that state.", "The rest of the states lies in shells that aren't named, such as most elements' outer s, or in no orbital, as between the atoms. Most metals' empty p shells aren't projected on, so their neighbours' counts and shares take in part of that weight.", "The empty d shell of Sr is projected on for the shares, and not for the counts.", "The d shell of Sr is wide enough to take in part of the neighbours' states, so its weight in the filled states can be too high."], "caution": "The crystal's structure or ground state is in some doubt; see the notes after the results.", "values": {"filled_shells": {"V 3d": {"electrons_per_atom": 3.4, "centre_eV": -3.72, "lower_mark_eV": -5.4, "upper_mark_eV": -0.1}, "N 2p": {"electrons_per_atom": 4.3, "centre_eV": -4.08, "lower_mark_eV": -5.3, "upper_mark_eV": -2.6}}, "shares_within_0.3_eV_of_the_valence_band_top_percent": {"V 3d": 73, "Sr 4d": 12, "N 2p": 9, "the rest": 7}, "shares_within_0.3_eV_of_the_conduction_band_bottom_percent": {"V 3d": 80, "N 2p": 10, "Sr 4d": 7, "the rest": 3}, "shares_of_the_highest_filled_state_percent": {"V 3d": 82, "N 2p": 9, "Sr 4d": 2, "the rest": 6}, "shares_of_the_lowest_empty_state_percent": {"V 3d": 81, "N 2p": 10, "Sr 4d": 7, "the rest": 2}}, "structure": {"cell": {"a": 6.267, "b": 7.343, "c": 5.673, "beta": 113.61}, "sites": [["Sr", "4e", 0.1549, 0.0741, 0.3164], ["V", "4e", 0.38, 0.6438, 0.4295], ["N", "4e", 0.239, 0.7305, 0.1027], ["N", "4e", 0.2898, 0.0972, 0.9217]], "relaxed_in": "r²SCAN", "starting_structure": "a calculated one from the Alexandria database"}, "ground_state": {"method": "r²SCAN", "program": "our DFT code", "energy_above_hull_meV_per_atom": 77, "magnetic_order": "none"}, "notes_on_the_results": {"notes": ["The remaining notes are on the crystal's structure and ground state.", "In r²SCAN, a gap as narrow as this crystal's is often half the real one, or less."]}, "run_times": {"this_property": ["Our DFT code, r²SCAN single point with density of states, 2 runs (16 atoms, 120 k-points, 880-point k-mesh for the density of states): 36 to 43 s each on 16 vCPUs (AMD EPYC).", "Of these, the runs added for the analysis of the shells (methods run: r²SCAN) used 9.6 vCPU-minutes.", "Of these, the runs added for the analysis of the band edges (methods run: r²SCAN) used 11 vCPU-minutes.", "A calculation may also rest on runs that weren't added for it."]}}